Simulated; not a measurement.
{"formula": "Ca2RuGaN", "space_group": "P4/mmm", "property": "Bader charges", "method": {"name": "r²SCAN, with Bader's analysis of the density", "program": "our DFT code", "known_error": "In our tests on over 100 crystals, our DFT code's and VASP's mean charges of an element differed by 0.01 e in the median, and by about 0.3 e at most, in perchlorates, where our DFT code's match a calculation with all the electrons."}, "notes": ["A Bader charge is not an oxidation state: in a salt it's usually smaller, and in an alloy it also counts how the atoms share the space.", "Our own script averages the atoms' charges, and gives any maximum of the density on a bond between two like atoms of a non-metal or metalloid to those atoms.", "Electrons between the atoms, as in an electride, count as an atom's unless the density has a maximum there."], "structure": {"cell": {"a": 4.951, "c": 3.799}, "sites": [["Ca", "2e", 0, 0.5, 0.5], ["Ru", "1a", 0, 0, 0], ["Ga", "1c", 0.5, 0.5, 0], ["N", "1b", 0, 0, 0.5]], "relaxed_in": "r²SCAN", "starting_structure": "a calculated one from the Alexandria database"}, "values": {"mean_charges_e": {"Ca": 1.35, "Ru": -0.27, "Ga": -0.99, "N": -1.45}, "mean_basin_volumes_Å3": {"Ca": 13.1, "Ru": 24.3, "Ga": 30.1, "N": 12.4}}, "ground_state": {"method": "r²SCAN", "program": "our DFT code", "energy_above_hull_meV_per_atom": 105, "magnetic_order": "none"}, "run_times": {"this_property": ["Our DFT code, r²SCAN single point with Bader charges (5 atoms, 882 k-points): 12 s on 4 vCPUs (AMD EPYC)."]}}